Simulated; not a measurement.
{"formula": "Zn2SnO4", "space_group": "P4_122", "property": "a dopant's or impurity's charge states, levels and formation energy", "of": {"defect": "interstitial Al"}, "series": ["Guests between the atoms in Zn2SnO4 (P4_122)", "Al between the atoms in different crystals"], "results": {"r²SCAN": {"method": {"name": "r²SCAN supercell at one k-point, searched from several starting structures in PBEsol, corrected for its size, and set against HSE06's band edges, with the energies of the states that are stable or nearly so from a larger supercell of 280 atoms", "program": "VASP 6.6.1 for the supercells and the alignment of the band edges, and our DFT code for the host's permittivities, gap in HSE06 and competing phases, with our own scripts for the search, the relaxations and the size correction", "known_error": "As it's run here, against 10 measured levels of interstitials (all in Si or Ge), this method was 0.08 eV off on average, or 7% of the gap (18% at worst), where guessing mid-gap is 27% off. Any that it didn't find in the gap (2) count as at its edge. That passed our mark. The tests of the method as it's run here weren't blind: the calculation, and our rules for which values count, were refined after results on those cases had been seen, though nothing was fitted to them. Formation energies were checked only for 8 interstitial 3d metals in Si, and were 0.43 eV (16%) from measured ones on average, and mostly too low.", "formation_energies": "They are VASP's, all lowered by 0.11 eV, which is our DFT code's difference from it on single points at a charge of +3, each with its own elements. That is because VASP's PAW files here are lighter."}, "values": {"host_band_gap_in_HSE06_eV": 3.27, "stable_charges": [3, 2], "further_charges_may_be_stable": true, "transition_levels": [{"charges": "+3/+2", "above_valence_band_eV": null, "below_conduction_band_eV": null}], "formation_energy_with_fermi_level_at_valence_band_top_eV": {"+3": -5.61, "+2": null}, "formation_energy_with_fermi_level_in_mid_gap_eV": -0.7, "growth_for_these_energies": {"favours_the_defect": "most", "chemical_potentials_from_elements_at_0_K_eV": {"Al": -4.29}, "in_equilibrium_with": ["the phases into which the crystal would decompose, in its place", "elemental Sn", "solid ZnO from the Materials Project", "solid SnO₂ from the Materials Project", "solid ZnAl₂O₄ from the Materials Project"]}}, "bader_charges": {"method": "Bader's partition of r²SCAN's density in our DFT code, on VASP's structures and spins, in units of e. They are usually much smaller than formal charges.", "by_the_cell's_charge": {"+3": {"guest": 2.59, "nearest_neighbours": [{"element": "O", "count": 6, "mean_charge": -1.4, "in_the_perfect_crystal": -1.31}]}}}, "second_code": {"method": "Our DFT code repeated the stable states in r²SCAN as single points on VASP's structures and spins, with its own PAW files and its own energies of the elements. It then searched each for a lower electronic state, with the spin free and the atoms held. The structures, the band edges, any change in a larger supercell and any hydrogen-like estimate are taken from the first calculation, so those aren't checked.", "formation_energy_from_the_elements_in_mid_gap": {"VASP_eV": -4.88, "dft_eV": -4.99, "difference_as_percent": -2.3}, "search_by_charge": {"+3": "It found no state more than 0.05 eV lower."}}}, "HSE06": {"method": {"name": "HSE06 supercell at one k-point, with the atoms relaxed from where r²SCAN left them after a search in PBEsol, and corrected for its size, with r²SCAN's changes of energy in a larger supercell of 280 atoms", "program": "Our DFT code, after the semilocal runs in VASP 6.6.1, with our own scripts for the search, the relaxations and the size correction", "known_error": "As it's run here, against 9 measured levels of interstitials (all in Si or Ge), this method was 0.13 eV off on average, or 12% of the gap (28% at worst), where guessing mid-gap is 26% off. Any that it didn't find in the gap (2) count as at its edge. That missed our pass mark, since it lacked over a fifth of the levels. It gave no value for 1 more. The tests of the method as it's run here weren't blind: the calculation, and our rules for which values count, were refined after results on those cases had been seen, though nothing was fitted to them."}, "values": {"host_band_gap_eV": 3.31, "stable_charges": null, "transition_levels": [{"charges": "+3/+2", "above_valence_band_eV": null, "below_conduction_band_eV": null}, {"charges": "+2/+1", "above_valence_band_eV": null, "below_conduction_band_eV": null}, {"charges": "+1/0", "above_valence_band_eV": null, "below_conduction_band_eV": null}]}}, "DD-RSH-CAM": {"method": {"name": "DD-RSH-CAM supercell at one k-point, with the atoms relaxed from where r²SCAN left them after a search in PBEsol, and corrected for its size, with r²SCAN's changes of energy in a larger supercell of 280 atoms", "program": "Our DFT code, after the semilocal runs in VASP 6.6.1, with our own scripts for the search, the relaxations and the size correction", "known_error": "As it's run here, against 9 measured levels of interstitials (all in Si or Ge), this method was 0.23 eV off on average, or 20% of the gap (54% at worst), and mostly too high, where guessing mid-gap is 26% off. Any that it didn't find in the gap (2) count as at its edge. That missed our pass mark, since it lacked over a fifth of the levels. It gave no value for 1 more. The tests of the method as it's run here weren't blind: the calculation, and our rules for which values count, were refined after results on those cases had been seen, though nothing was fitted to them."}, "values": {"host_band_gap_eV": 4.78, "stable_charges": null, "transition_levels": [{"charges": "+3/+2", "above_valence_band_eV": null, "below_conduction_band_eV": null}, {"charges": "+2/+1", "above_valence_band_eV": null, "below_conduction_band_eV": null}, {"charges": "+1/0", "above_valence_band_eV": null, "below_conduction_band_eV": null}]}}}, "agreement": "This defect has settled charges or levels only in r²SCAN, so no other functional confirms them.", "formation_energy_from_the_elements_in_mid_gap": {"about": "The guest comes from its element at 0 K, and any atom that it replaces returns to its own, so no compound limits their chemical potentials. The Fermi level is in the middle of HSE06's gap, and each method has its own lowest charge there. The elements have r²SCAN's structures and magnetic orders in each method, but for weak moments and moves worth under 0.05 eV, and any change that r²SCAN found in a larger supercell is added in each. Unless it's noted otherwise, the r²SCAN and rev-vdW-DF2 values are VASP's, shifted by our DFT code's difference from it on single points in r²SCAN. The HSE06 value comes from the same code and supercells as its levels, with no dispersion forces. The rev-vdW-DF2 value comes from single points in VASP on r²SCAN's structures and spins, at each charge within 0.5 eV of the lowest in r²SCAN. HSE06's and rev-vdW-DF2's formation energies haven't been checked against measurements.", "r²SCAN": {"program": "VASP, shifted towards our DFT code", "charge": 3, "energy_eV": -4.99}, "HSE06": {"program": "our DFT code", "charge": 3, "energy_eV": -4.79, "by_charge_with_fermi_level_at_valence_band_top_eV": {"+3": -9.76}}, "rev-vdW-DF2": {"program": "VASP, shifted towards our DFT code", "charge": 3, "energy_eV": -4.77}, "agreement": {"on_the_sign": "they agree", "spread_eV": 0.22, "spread_as_percent_of_the_mean_size": 5}}, "explaining_quantities": {"about": "These are for the first supercell, and the charges that came out stable, except those whose energy is only an estimate. Each functional relaxes from the last one's structure, and stops once it's predicted to gain under 8 meV more (16 in r²SCAN, after its first step), so distances may be a few hundredths of an Å off its own minimum, or still the last one's. One k-point can split bonds that should be equal, by as much as 6% for a soft centre in a narrow gap, and so a splitting of that size doesn't show a real distortion. A guest's move off its site may be false too. Orbitals are Kohn–Sham ones at the supercell's one k-point, which misses the band edges, and count from that functional's own valence-band top with no correction for the cell's charge, so they aren't transition levels. The nearest atoms needn't all be bonded.", "host_band_edges_on_r²SCAN's_structure_with_the_mean_potentials_aligned": {"r²SCAN": {"valence_band_top_eV": 0.0, "conduction_band_bottom_eV": 2.01}, "HSE06": {"valence_band_top_eV": -0.96, "conduction_band_bottom_eV": 2.31}}, "host_static_permittivity_in_r²SCAN_principal_values": [10.9, 10.9, 10.9], "r²SCAN": {"moments_and_shares": "within VASP's atomic spheres", "by_charge": {"+3": {"nearest_atoms_Å": {"O": [1.89, 1.92, 1.92, 1.96, 1.98, 2.01]}, "largest_move_of_a_host_atom_Å": 2.92, "the_cell's_moment_μB": 0, "highest_filled_orbital": {"eV": -0.03, "percent_on_the_guest": 0}, "lowest_empty_orbital": {"eV": 2.63, "percent_on_the_guest": 0}}}}, "HSE06": {"moments_and_shares": "Hirshfeld's and Voronoi's, in our DFT code", "by_charge": {"+3": {"is_settled": false, "nearest_atoms_Å": {"O": [1.89, 1.92, 1.92, 1.97, 1.98, 2.02]}, "largest_move_of_a_host_atom_Å": 2.93, "the_cell's_moment_μB": 0, "highest_filled_orbital": {"eV": -0.01, "percent_on_the_guest": 0}, "lowest_empty_orbital": {"eV": 3.95, "percent_on_the_guest": 0}}}}, "DD-RSH-CAM": {"moments_and_shares": "Hirshfeld's and Voronoi's, in our DFT code", "by_charge": {"+3": {"is_settled": false, "nearest_atoms_Å": {"O": [1.87, 1.92, 1.92, 1.96, 1.98, 2.02]}, "largest_move_of_a_host_atom_Å": 2.93, "the_cell's_moment_μB": 0, "highest_filled_orbital": {"eV": 0.0, "percent_on_the_guest": 0}, "lowest_empty_orbital": {"eV": 5.44, "percent_on_the_guest": 0}}}}}, "structure": {"host": {"relaxed_in": "r²SCAN", "relaxed_by": "our DFT code", "cell": {"a": 6.133, "c": 8.615}, "sites": [["Zn", "4a", 0, 0.225, 0], ["Zn", "4c", 0.2538, 0.2538, 0.375], ["Sn", "4b", 0.5, 0.2339, 0], ["O", "8d", 0.0103, 0.2554, 0.7561], ["O", "8d", 0.2574, 0.4776, 0.9901]], "starting_structure": "a calculated one from the Alexandria database"}, "defect_in_r²SCAN": {"supercell_vectors_Å": [[6.133, 6.133, -8.615], [6.133, -6.133, -8.615], [-6.133, 6.133, -8.615]], "the_16_nearest_atoms_from_the_guest_by_charge_Å": {"+3": [["O", -1.24, 1.42, -0.06], ["O", 0.06, 0.04, 1.91], ["O", -1.32, -1.39, -0.06], ["O", 1.35, -1.42, -0.09], ["O", 0.05, 0.0, -1.98], ["O", 1.38, 1.45, 0.06], ["Zn", -1.54, 1.39, 2.11], ["Zn", -1.5, -1.46, -2.18], ["Sn", 1.56, 1.44, 2.16], ["Zn", -1.85, 1.5, -1.89], ["Sn", -0.07, -3.04, -0.02], ["Sn", 1.57, -1.42, -2.2], ["Sn", -0.02, 3.09, 0.02], ["Zn", 0.04, -1.53, 3.17], ["Zn", -3.06, -1.49, 1.01], ["O", 0.08, -2.89, -2.08]]}}}, "notes": {"on all the methods": ["Charges from +3 to +1 were calculated, in a supercell of 112 atoms whose images lie 12.2 Å apart. There, at one mean-value k-point, away from Γ, VASP relaxed 35 defect structures with PBEsol, and then, with r²SCAN, the best at each charge that the defect held. A relaxation stops, often at its first step in the second functional, once it is predicted to gain under 4 meV more in the first or 8 meV in the second (16 after its first step), and that gain is counted. One that runs out of steps may have up to 50 meV left. The size correction (after Kumagai and Oba) uses a static permittivity of 10.9. Of the structures in PBEsol, 12 began from random places, at a charge of +3. Where PBEsol left other forms near the best there, the lowest few were relaxed in r²SCAN too. Last, one in PBEsol began from the best structure of a nearby charge. That stage, with its finds carried to nearby charges, lowered the first supercell's own state by 1.18 eV at +3.", "Only its likeliest places and some random ones were calculated, so a lower one may have been missed.", "A guest that takes a host atom's site, and leaves that atom between the others, can count as this defect too, but the search often misses such forms. The values aren't compared with those of the two as separate defects, which may cost less.", "At a charge of +3 it has in effect taken one Zn's site in the first supercell, so the atom without a site is the host's.", "Only the nearest neighbours are listed, so longer bonds may be left out.", "Every value leaves out spin–orbit coupling, which in r²SCAN hardly changes the host's gap.", "The host was relaxed with its symmetry kept. On a coarser k-mesh that both codes took, VASP's gap with the supercell's PAW files differs from our DFT code's in HSE06 by −0.052 eV (−1.6%), and in DD-RSH-CAM by −0.070 eV (−1.5%). The conduction-band bottom is set by our DFT code's gap, so depths below it from VASP's cells would change by as much against VASP's own.", "DD-RSH-CAM's share of exact exchange comes from the electronic permittivity in r²SCAN, and wasn't made self-consistent. Fitted to the screening in the random-phase approximation on r²SCAN's bands, its inverse range is 1.46 Å⁻¹.", "The search can still miss a lower structure. In 91 settled defects of a random sample, twelve further random starting structures at each charge that they held lowered the least energy at some Fermi level by over 0.1 eV in 11, in r²SCAN's first supercell. The median of those falls was 0.4 eV (17% of the gap), and the largest 1.9 eV. Counting unstable charges too, 27 of 424 states fell by over 0.1 eV. This record's values include no such further random structures.", "To scale any error here, 0.1 eV is 3.1% of this crystal's gap in HSE06. The tests and other runs of ours that the methods' notes cite mostly used earlier builds of the programs."], "on r²SCAN": ["Aligned by the mean electrostatic potential, HSE06's valence-band top lies 0.96 eV below r²SCAN's, and its conduction-band bottom 0.30 eV above r²SCAN's, whose gap is 2.01 eV with the supercell's settings. Unless it is said below, a deep level stays put while those edges move, so its depth changes by that edge's shift.", "With r²SCAN, VASP also relaxed the states that are stable or nearly so in a larger supercell, of 280 atoms whose images lie 16.2 Å apart, and corrected them likewise. That changed their energies by +0.18 eV at +3. The results include those changes, while the structures are the first cell's. Any other charge takes the change of the nearest one that was repeated. Counting from the valence-band top, the first cell alone gave (+3/+2) not settled; (+2/+1) not settled; (+1/0) not settled. A still larger cell might move the formation energy by up to as much again, either way.", "The level (+3/+2) isn't settled: at a charge of +2, no state was found that holds its electron, but with a calculated band mass of 0.25 free-electron masses that would be bound too tightly for a hydrogen-like model. It isn't known whether the defect can turn negative.", "At a charge of +3, it has 6 O at 1.89 to 2.01 Å, and one Zn atom has moved 2.9 Å away from it.", "These energies put the crystal 7 meV per atom above its competing phases of other formulas, which is within the functional's error, so it is taken as level with them, which narrows the chemical potentials' range or fixes them. From its element at 0 K, whatever else that would form, it costs 4.29 eV less.", "These further numbers aren't settled. With a calculated band mass of 0.25 free-electron masses, a hydrogen-like model would bind the electron at a charge of +2 by roughly 0.25 eV, though it doesn't hold for so tight an orbit.", "Whether a charge more negative than +2 is stable isn't known, since that turns on an energy that this method can't give.", "These numbers aren't settled, and are only for information. With the Fermi level at the valence-band top, the formation energy came out at −2.59 eV or less at a charge of +2, 0.57 eV or less at +1 and 3.82 eV or less at 0. A bound isn't a run's energy, but that of the next charge with a weakly bound carrier added.", "O₂ is taken as no richer than at 1000 K and 1 bar, and all else is at 0 K. With the Fermi level less than 1.87 eV above the valence-band top its energy is below zero, so it would form until it had pushed the Fermi level back.", "HSE06 often makes so wide a gap too narrow, by a few tenths of an eV or, in the widest, by over 2 eV, so levels may lie further from one edge or both than is given, and one just inside the true gap may be missed. The edges' error also passes into the formation energies of charged states, and of those with a shallow or localised carrier.", "The chemical potentials rest on energies at 0 K in r²SCAN, by our DFT code, of the elements, the host and any competing phases, each relaxed within its symmetry and searched for lower magnetic states in small cells. Those phases were picked from lists of known and predicted crystals by earlier calculations and learned potentials' estimates, so one may have been missed. Unmeasured cells that seem to be only the host with a little of the guest weren't counted."], "on HSE06": ["Our DFT code then relaxed the perfect cell and three of the defect's structures in HSE06, on the same lattice. The perfect cell's atoms moved by up to 0.02 Å, which gained 0.13 eV, and the defect's structures were given the same moves beforehand. The valence-band top and the gap of 3.31 eV are HSE06's by our DFT code for the crystal's own cell, whose atoms were relaxed likewise, but on a k-mesh and with its symmetry kept. That widened the gap by 0.04 eV.", "At each structure's end our DFT code searched for a lower electronic state, with the net spin free. The atoms were held in that search, so it can miss a state that is lower only once they have moved. For the states that count it found none more than 0.03 eV lower.", "With r²SCAN, VASP also relaxed the states that are stable or nearly so in a larger supercell, of 280 atoms whose images lie 16.2 Å apart, and corrected them likewise. That changed their energies by +0.18 eV at +3. HSE06 wasn't run in that cell, and its energies at those charges are given the same changes. Any other charge takes the change of the nearest one that was repeated.", "As the Fermi level rises through the gap, the defect's charge seems to go from +3 to +2, then +1, then 0. (+3/+2) isn't settled: at a charge of +2, no state was found that holds its electron, but with a calculated band mass of 0.25 free-electron masses that would be bound too tightly for a hydrogen-like model. (+2/+1) isn't settled: at a charge of +2, no state was found that holds its electron, but with a calculated band mass of 0.25 free-electron masses that would be bound too tightly for a hydrogen-like model. (+1/0) isn't settled: at a charge of +1, a further electron may well be held like the one before it, but this method can't show by how much. It isn't known whether the defect can turn negative.", "Counting from the valence-band top, the study from r²SCAN's energies, in HSE06's gap of 3.27 eV on r²SCAN's structure, has (+3/+2) not settled; (+2/+1) not settled; (+1/0) not settled. Not all of that study's levels are settled.", "At a charge of +3, it has 6 O at 1.89 to 2.02 Å, and one Zn atom has moved 2.9 Å away from it.", "In HSE06 some of the charge is in a band at a charge of +2, so that state is left out.", "The defect's own relaxation in HSE06 gained 0.03 eV at +3 and 0.35 eV at +1.", "These further numbers aren't settled. A state at a charge of +2 isn't counted, since some of the charge is in a band. If it is counted, then by HSE06's own states, at +3, +2 and +1, (+2/+1) lies 0.59 eV inside the conduction band, and (+3/+2) lies 0.98 eV inside the conduction band. The energy of so spread an electron depends on the cell. At its one k-point, the perfect crystal's lowest empty level lies 0.71 eV above the conduction-band bottom, and the electron gains up to 0.10 eV by exchange with itself.", "HSE06 often makes so wide a gap too narrow, by a few tenths of an eV or, in the widest, by over 2 eV, so levels may lie further from one edge or both than is given, and one just inside the true gap may be missed."], "on DD-RSH-CAM": ["Our DFT code then relaxed the perfect cell and three of the defect's structures in DD-RSH-CAM, on the same lattice. The perfect cell's atoms moved by up to 0.04 Å, which gained 0.55 eV, and the defect's structures were given the same moves beforehand. The valence-band top and the gap of 4.78 eV are DD-RSH-CAM's by our DFT code for the crystal's own cell, whose atoms were relaxed likewise, but on a k-mesh and with its symmetry kept. That widened the gap by 0.08 eV. DD-RSH-CAM's share of exact exchange falls from 100% at short range to 24% at long range, which is the inverse of the crystal's electronic permittivity, and is half way between at 0.3 Å.", "At each structure's end our DFT code searched for a lower electronic state, with the net spin free. The atoms were held in that search, so it can miss a state that is lower only once they have moved. For the states that count it found none more than 0.03 eV lower.", "With r²SCAN, VASP also relaxed the states that are stable or nearly so in a larger supercell, of 280 atoms whose images lie 16.2 Å apart, and corrected them likewise. That changed their energies by +0.18 eV at +3. DD-RSH-CAM wasn't run in that cell, and its energies at those charges are given the same changes. Any other charge takes the change of the nearest one that was repeated.", "As the Fermi level rises through the gap, the defect's charge seems to go from +3 to +2, then +1, then 0. (+3/+2) isn't settled: at a charge of +2, no state was found that holds its electron, but with a calculated band mass of 0.25 free-electron masses that would be bound too tightly for a hydrogen-like model. (+2/+1) isn't settled: at a charge of +2, no state was found that holds its electron, but with a calculated band mass of 0.25 free-electron masses that would be bound too tightly for a hydrogen-like model. (+1/0) isn't settled: at a charge of +1, a further electron may well be held like the one before it, but this method can't show by how much. It isn't known whether the defect can turn negative.", "Counting from the valence-band top, the study from r²SCAN's energies, in HSE06's gap of 3.3 eV, has (+3/+2) not settled; (+2/+1) not settled; (+1/0) not settled. Not all of that study's levels are settled.", "At a charge of +3, it has 6 O at 1.87 to 2.02 Å, and one Zn atom has moved 2.9 Å away from it.", "In DD-RSH-CAM some of the charge is in a band at a charge of +2, so that state is left out.", "The defect's own relaxation in DD-RSH-CAM gained 0.07 eV at +3 and 0.46 eV at +1.", "These further numbers aren't settled. A state at a charge of +2 isn't counted, since some of the charge is in a band. If it is counted, then by DD-RSH-CAM's own states, at +3, +2 and +1, (+2/+1) lies 0.32 eV inside the conduction band, and (+3/+2) lies 0.61 eV inside the conduction band. The energy of so spread an electron depends on the cell. At its one k-point, the perfect crystal's lowest empty level lies 0.74 eV above the conduction-band bottom, and the electron gains up to 0.40 eV by exchange with itself.", "In our tests on oxides of Zn, Cd or main-group metals, DD-RSH-CAM's gap was usually wider than the measured one, in nine of them by 0.7 eV on average. So this gap may be too wide, and levels may lie nearer one edge or both than is given."]}, "run_times": ["HSE06 single point, with a search for lower states, in our DFT code (112 atoms): 18 s on one H100.", "HSE06 relaxation, with a search for lower states, in our DFT code (112 atoms): 21 s on one H200.", "HSE06 band edges of the host in our DFT code (28 atoms): 30 s on 16 vCPUs (AMD EPYC).", "HSE06 relaxation of the host's own cell in our DFT code (28 atoms): 87 s on 8 vCPUs (AMD EPYC).", "HSE06 band edges of the host in our DFT code (28 atoms): 61 s on 8 vCPUs (AMD EPYC).", "HSE06 relaxation, with a search for lower states, in our DFT code, 3 runs (113 atoms): 792 to 5,383 s each on 16 vCPUs (Intel Xeon).", "DD-RSH-CAM single point, with a search for lower states, in our DFT code (112 atoms): 419 s on 16 vCPUs (AMD EPYC).", "DD-RSH-CAM relaxation, with a search for lower states, in our DFT code, 4 runs (112 to 113 atoms): 544 to 10,038 s each on 16 vCPUs (AMD EPYC, Intel Xeon).", "DD-RSH-CAM band edges of the host in our DFT code (28 atoms): 41 s on 16 vCPUs (AMD EPYC).", "DD-RSH-CAM relaxation of the host's own cell in our DFT code (28 atoms): 169 s on 8 vCPUs (Intel Xeon).", "DD-RSH-CAM band edges of the host in our DFT code (28 atoms): 123 s on 8 vCPUs (AMD EPYC).", "HSE06 single point of a reference in our DFT code (1 atoms): 11 s on 8 vCPUs (AMD EPYC).", "r²SCAN single point, with a search for lower states, in our DFT code, 2 runs (112 to 113 atoms): 50 to 63 s each on 16 vCPUs (Intel Xeon).", "r²SCAN single point of a reference in our DFT code (1 atoms): 3 s on 8 vCPUs (AMD EPYC)."]}